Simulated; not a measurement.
{"formula": "Na3PdGa3O8", "space_group": "R-3m", "property": "Bader charges", "method": {"name": "r²SCAN, with Bader's analysis of the density", "program": "our DFT code", "known_error": "In our tests on over 100 crystals, our DFT code's and VASP's mean charges of an element differed by 0.01 e in the median, and by about 0.3 e at most, in perchlorates, where our DFT code's match a calculation with all the electrons."}, "notes": ["Sites are numbered by element in the order of the structure's list, and are given only where an element's atoms differ by 0.05 e or more.", "A Bader charge is not an oxidation state: in a salt it's usually smaller, and in an alloy it also counts how the atoms share the space.", "Our own script averages the atoms' charges, and gives any maximum of the density on a bond between two like atoms of a non-metal or metalloid to those atoms.", "The remaining notes are on the crystal's structure and ground state.", "In our tests on compounds of Rh, Ir, Pd, Pt or Au with oxygen or a halogen, the gap in r²SCAN was typically 30 to 50% narrower than HSE06's, which may itself be too wide."], "values": {"mean_charges_e": {"Na": 0.87, "Pd": 1.41, "Ga": 1.96, "O": -1.24}, "charges_of_unlike_sites_e": {"O1": -1.4, "O2": -1.18}, "mean_basin_volumes_Å3": {"Na": 7.9, "Pd": 10.9, "Ga": 7.2, "O": 13.6}}, "structure": {"cell": {"a": 5.958, "c": 16.108}, "sites": [["Na", "9d", 0.5, 0, 0.5], ["Pd", "3a", 0, 0, 0], ["Ga", "9e", 0.5, 0, 0], ["O", "6c", 0, 0, 0.2678], ["O", "18h", 0.1666, 0.8334, 0.0642]], "relaxed_in": "r²SCAN", "starting_structure": "a calculated one from the Alexandria database"}, "ground_state": {"method": "r²SCAN", "program": "our DFT code", "energy_above_hull_meV_per_atom": 0, "magnetic_order": "none"}, "run_times": {"this_property": ["Our DFT code, r²SCAN single point with Bader charges (15 atoms, 245 k-points): 22 s on 4 vCPUs (Intel Xeon)."]}}